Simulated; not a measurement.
{"formula": "NdRe2", "space_group": "P6_3/mmc", "property": "electric field gradients and quadrupole couplings", "method": {"name": "r²SCAN", "program": "our DFT code", "known_error": "In our tests on 74 crystals, 83 quadrupole couplings of various elements lay typically 10% from the measured ones, and within 25% four times in five, though small ones can be far off."}, "notes": ["The gradients are for atoms at rest. Vzz is the tensor's principal value of largest size. A coupling is the size of eQVzz/h, for the isotope's tabulated quadrupole moment Q (Stone, IAEA, INDC(NDS)-0833, 2021). A site's number counts its element's sites in the structure's order. The gradients are calculated with harder PAW data than usual, which can change the gradients at elements other than Re by about a tenth.", "Spin–orbit coupling is left out, which can move the gradients at and beside Re. In our tests it moved some heavy elements' by next to nothing, and Bi's in Bi₂Se₃ by over half.", "In our tests on five metals of lanthanides with 4f in the core, each relaxed in both codes, our DFT code's and VASP's gradients at atoms other than the lanthanide and Pt differed by up to a quarter, and small ones and their asymmetries by more.", "Any hyperfine field from the 4f moments of Nd is left out.", "The remaining notes are on the crystal's structure and ground state.", "Nd is calculated as trivalent, with its 4f electrons held in the core, so their moment and levels are left out. Its PAW file is pslibrary's, regenerated with an added f projector that was set by agreement with VASP.", "The ground state's values with spin–orbit coupling are our DFT code's without it, plus the changes that VASP finds in r²SCAN, since our DFT code can't add it with our PAW files that hold 4f electrons in the core."], "values": {"sites": {"Nd": {"Vzz_1e21_V_per_m2": null}, "Re1": {"Vzz_1e21_V_per_m2": -29.2, "asymmetry": 0.0, "Vzz_axis": "along c", "isotope": "187Re", "quadrupole_coupling_size_MHz": 1370, "highest_NQR_line_MHz": 411}, "Re2": {"Vzz_1e21_V_per_m2": -23.0, "asymmetry": 0.17, "Vzz_axis": "at right angles to c", "isotope": "187Re", "quadrupole_coupling_size_MHz": 1077, "highest_NQR_line_MHz": 321}}}, "structure": {"cell": {"a": 5.497, "c": 8.908}, "sites": [["Nd", "4f", "1/3", "2/3", 0.0622], ["Re", "2a", 0, 0, 0], ["Re", "6h", 0.8303, 0.6606, 0.25]], "relaxed_in": "r²SCAN", "starting_structure": "a calculated one from the Materials Project"}, "ground_state": {"method": "r²SCAN", "program": "our DFT code", "energy_above_hull_meV_per_atom": 21, "magnetic_order_without_4f_moments": "none"}, "notes_on_the_results": {"notes": ["In 10²¹ V/m², Vzz comes out as +4.01 (asymmetry 0.00) at Nd. That isn't given as a value, since the 4f electrons are frozen as a round shell, which leaves out their own gradient.", "By Löwdin's projections, Re1's d orbitals hold 5.94 electrons, and dxy + dx²−y² − (dxz + dyz)/2 − dz² is +0.15, with z along the axis of Vzz; Re2's d orbitals hold 5.94 electrons, and dxy + dx²−y² − (dxz + dyz)/2 − dz² is +0.17, with z along the axis of Vzz. These counts move charge from anions to cations, so they compare only between sites with like neighbours, and to about 0.03 electron. A positive imbalance makes Vzz more positive, but uneven p orbitals, which aren't counted, often outweigh it."]}, "run_times": {"this_property": ["Our DFT code, r²SCAN single point with electric field gradients (12 atoms, 1,008 k-points, 800 eV cutoff): 37 s on 16 vCPUs (AMD EPYC).", "Our DFT code, r²SCAN single point with electric field gradients (12 atoms, 486 k-points, 800 eV cutoff): 69 s on 4 vCPUs (AMD EPYC).", "Our DFT code, r²SCAN single point (12 atoms, 486 k-points): 24 s on 4 vCPUs (AMD EPYC).", "Together these used 16 vCPU-minutes."]}}